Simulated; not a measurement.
{"material": "amorphous Si₅₁Al₄₉ oxynitride with 47% N", "family": "silicate glasses and oxynitrides", "design": {"base": "Si", "second": "Al", "second_percent": 49, "third": null, "third_percent": 0, "fourth": null, "fourth_percent": 0, "nitrogen": 47}, "nominal_atomic_percent": {"Al": 20.24, "N": 27.59, "O": 31.11, "Si": 21.07}, "method": "One cell of this glass, which learned potentials quenched from the melt and DFT then relaxed. One cell's values scatter about the glass's. Springs kept the hot anions from pairing. So fast a quench leaves more disorder than a real glass has, and the composition may really crystallise or unmix. VASP then calculated the cells in r²SCAN+rVV10 at one k-point, without spin. A cell counts as relaxed if no force is over 0.15 eV/Å. A learned potential proposes how the ions follow a strain or a field, and directions in which it slides are pinned. That can leave one cell's modulus a fifth too high. The moduli are Voigt's averages, an upper bound. Neighbours are counted within 1.32 times the cation's usual distance to its three nearest anions, and their means are over the cations. The mean bond length averages each kind of bond's median. The formation energy is from the elements' crystals and molecules, whose runs had their own cutoff and k-meshes, with no correction. The electrons' responses are plain r²SCAN's. The spectrum is of independent electrons on a finer mesh, with the empty bands raised by HSE06's shift. Tauc's line is fitted where α is 30,000 to 200,000 per cm, and no gap is given where it ends well below the cells' lowest transitions. The index is at 633 nm, from ε∞ in a finite field, with that spectrum's dispersion.", "check_against_measurements": {"summary": "Against measurements on dense films and bulk glasses of oxides and oxynitrides, this method's mean error, and its root-mean-square error in a change, were: density 1% low and 5% (45 cases); Young's modulus 18% low and 21% (29 cases); index 1% high and 3% (34 cases); dielectric constant κ 3% low and 37% (76 cases); Tauc gap 13% low and 23% (31 cases, and 1 with no value). Over amorphous materials of all sorts, they were 1% high and 2% for 50 bond lengths, and 1% high and 13% for 53 coordination numbers. No formation energy or thermal conductivity was compared.", "properties": {"density": {"bar": "met", "least_change_taken_as_resolved": "12%"}, "Young's modulus": {"bar": "missed, with an error in a change of 21% (23% among films), against a bar of 11% and 64% for predicting no change", "least_change_taken_as_resolved": "26%"}, "refractive index": {"bar": "missed, with an error in a change of 4.1% among films, against a bar of 3.5% and 19% for predicting no change", "least_change_taken_as_resolved": "7%"}, "dielectric constant κ": {"bar": "missed, with an error in a change of 37% (45% among films), against a bar of 15% and 90% for predicting no change", "least_change_taken_as_resolved": "57%"}, "Tauc gap": {"bar": "missed, with an error in a change of 23%, against a bar of 9% and 39% for predicting no change", "least_change_taken_as_resolved": "26%"}, "mean bond length": {"bar": "missed, with an error in a change of 2.7% among films, against a bar of 2% and 22% for predicting no change", "least_change_taken_as_resolved": "4%"}, "mean coordination number": {"bar": "missed, with an error in a change of 13% (15% among films), against a bar of 10% and 69% for predicting no change", "least_change_taken_as_resolved": "17%"}}}, "atoms_in_the_cell": {"Al": 20, "N": 28, "O": 32, "Si": 22}, "density_g_per_cm3": 2.912, "youngs_modulus_gpa": 160.808, "mean_coordination": 4.19, "mean_bond_length_angstrom": 1.769, "formation_energy_ev_per_atom": -2.103, "static_dielectric_constant": 8.149, "refractive_index": 1.807, "tauc_gap_ev": 5.182, "bulk_modulus_gpa": 122.491, "shear_modulus_gpa": 62.757, "electronic_dielectric_constant": 3.194, "hse06_gap_between_levels_at_gamma_ev": 4.268, "failures": [], "structure_from_the_learned_potential": {"cubic_cell_side_angstrom": 10.57, "positions_angstrom": {"Al": [[9.043, 8.903, 1.676], [2.739, 1.472, 2.495], [2.028, 5.134, 9.614], [5.827, 8.148, 7.978], [6.93, 0.229, 1.322], [1.42, 9.357, 3.711], [0.237, 2.511, 9.867], [3.041, 8.448, 9.454], [3.92, 10.491, 7.516], [1.89, 8.427, 6.296], [4.494, 3.691, 4.308], [6.565, 9.288, 5.766], [5.524, 5.651, 2.65], [2.826, 5.2, 6.678], [2.957, 0.986, 5.05], [8.286, 10.544, 3.87], [4.986, 10.039, 10.347], [10.105, 1.19, 1.557], [0.526, 7.059, 0.307], [10.443, 6.68, 8.002]], "N": [[8.651, 0.167, 1.991], [6.805, 0.325, 10.006], [0.216, 8.586, 1.239], [8.555, 8.814, 5.957], [5.369, 6.402, 1.02], [4.006, 0.343, 3.53], [5.781, 10.096, 7.342], [10.553, 2.878, 1.089], [9.903, 2.868, 7.174], [3.573, 1.932, 0.957], [1.13, 0.366, 2.344], [9.804, 6.995, 9.62], [4.969, 8.303, 9.65], [5.624, 7.691, 6.216], [5.808, 3.672, 0.12], [5.84, 2.432, 4.644], [2.842, 2.649, 3.992], [3.434, 1.465, 6.682], [5.418, 9.366, 1.499], [2.623, 9.927, 10.55], [6.548, 10.256, 4.21], [4.319, 0.653, 9.16], [7.686, 8.235, 0.511], [6.068, 1.569, 2.106], [8.605, 1.479, 4.969], [5.583, 2.636, 8.022], [9.63, 5.339, 7.154], [2.636, 8.751, 2.475]], "O": [[10.301, 0.218, 6.804], [0.303, 8.29, 7.288], [4.658, 5.652, 4.228], [8.956, 9.496, 8.727], [0.484, 8.21, 4.742], [8.182, 3.845, 3.8], [2.909, 8.992, 7.71], [1.421, 4.216, 5.924], [7.855, 3.962, 8.793], [4.879, 3.952, 2.496], [4.682, 8.108, 3.839], [3.015, 6.894, 5.844], [4.123, 4.095, 6.029], [1.477, 5.835, 7.752], [0.945, 5.384, 0.778], [9.204, 6.327, 4.536], [7.474, 3.782, 6.211], [7.786, 1.186, 7.952], [0.67, 1.895, 5.047], [5.516, 5.316, 8.925], [2.194, 9.888, 5.249], [0.657, 4.028, 9.02], [8.886, 8.751, 3.45], [3.389, 4.883, 0.03], [7.087, 6.139, 3.121], [1.684, 1.665, 9.466], [2.025, 7.089, 9.855], [7.36, 7.48, 8.452], [3.089, 4.032, 8.093], [0.695, 4.186, 3.357], [9.385, 5.341, 2.083], [9.606, 1.122, 10.05]], "Si": [[8.363, 0.445, 9.264], [6.258, 3.82, 9.043], [4.217, 9.282, 2.823], [8.395, 7.821, 9.593], [7.482, 2.823, 4.887], [0.383, 4.27, 7.343], [0.117, 4.381, 1.796], [5.932, 7.912, 0.583], [5.649, 1.022, 3.691], [2.981, 1.068, 10.155], [1.639, 9.534, 1.325], [4.574, 7.09, 5.097], [9.915, 1.618, 6.029], [9.6, 9.383, 7.146], [6.096, 0.969, 8.367], [1.362, 3.289, 4.505], [8.579, 4.027, 7.338], [4.062, 2.929, 7.27], [4.931, 5.186, 10.484], [9.402, 7.903, 4.744], [8.448, 5.392, 3.412], [5.106, 2.722, 1.334]]}}, "structure_relaxed_by_dft": {"cubic_cell_side_angstrom": 10.554, "positions_angstrom": {"Al": [[9.036, 8.892, 1.671], [2.728, 1.467, 2.488], [2.055, 5.113, 9.569], [5.816, 8.145, 7.968], [6.899, 0.224, 1.313], [1.42, 9.352, 3.716], [0.234, 2.517, 9.845], [3.039, 8.423, 9.431], [3.922, 10.475, 7.496], [1.885, 8.414, 6.286], [4.489, 3.685, 4.305], [6.565, 9.27, 5.759], [5.5, 5.654, 2.658], [2.823, 5.2, 6.657], [2.936, 0.997, 5.05], [8.274, 10.54, 3.839], [4.931, 10.014, 10.351], [10.078, 1.182, 1.524], [0.53, 7.03, 0.298], [10.427, 6.673, 7.98]], "N": [[8.62, 0.165, 1.968], [6.79, 0.325, 9.992], [0.215, 8.58, 1.194], [8.537, 8.788, 5.965], [5.347, 6.395, 1.027], [3.987, 0.34, 3.529], [5.781, 10.08, 7.328], [10.522, 2.878, 1.083], [9.895, 2.866, 7.162], [3.571, 1.935, 0.954], [1.123, 0.364, 2.336], [9.782, 6.947, 9.606], [4.958, 8.287, 9.636], [5.615, 7.681, 6.212], [5.817, 3.67, 0.123], [5.827, 2.419, 4.641], [2.844, 2.651, 3.982], [3.413, 1.47, 6.687], [5.402, 9.354, 1.499], [2.65, 9.91, 10.538], [6.537, 10.225, 4.192], [4.327, 0.655, 9.144], [7.671, 8.207, 0.522], [6.053, 1.567, 2.107], [8.587, 1.473, 4.958], [5.578, 2.636, 8.021], [9.618, 5.337, 7.122], [2.624, 8.732, 2.472]], "O": [[10.289, 0.214, 6.777], [0.308, 8.286, 7.289], [4.645, 5.633, 4.235], [8.951, 9.488, 8.718], [0.498, 8.2, 4.756], [8.158, 3.844, 3.792], [2.913, 8.979, 7.697], [1.427, 4.204, 5.906], [7.857, 3.97, 8.79], [4.873, 3.951, 2.498], [4.673, 8.075, 3.82], [3.007, 6.885, 5.834], [4.119, 4.086, 6.026], [1.472, 5.828, 7.716], [0.959, 5.376, 0.797], [9.205, 6.323, 4.51], [7.459, 3.772, 6.208], [7.787, 1.187, 7.948], [0.674, 1.887, 5.029], [5.506, 5.321, 8.917], [2.201, 9.88, 5.249], [0.665, 4.03, 9.006], [8.915, 8.768, 3.455], [3.386, 4.846, 0.042], [7.06, 6.153, 3.137], [1.676, 1.654, 9.454], [2.03, 7.061, 9.825], [7.347, 7.473, 8.44], [3.09, 4.049, 8.093], [0.678, 4.191, 3.355], [9.35, 5.334, 2.064], [9.606, 1.111, 10.05]], "Si": [[8.353, 0.442, 9.264], [6.259, 3.824, 9.029], [4.203, 9.264, 2.822], [8.374, 7.765, 9.598], [7.464, 2.816, 4.882], [0.387, 4.269, 7.323], [0.106, 4.378, 1.79], [5.921, 7.897, 0.583], [5.634, 1.012, 3.689], [2.985, 1.074, 10.134], [1.636, 9.513, 1.314], [4.572, 7.077, 5.094], [9.899, 1.619, 6.014], [9.585, 9.372, 7.144], [6.088, 0.963, 8.369], [1.362, 3.284, 4.486], [8.57, 4.033, 7.324], [4.056, 2.928, 7.274], [4.924, 5.179, 10.48], [9.395, 7.896, 4.752], [8.423, 5.391, 3.403], [5.102, 2.725, 1.334]]}}, "run_times": ["melt and quench on the learned potential PET-MAD-S 1.6 (with VASP's single points, to correct its pressure), 6 runs (99 to 104 atoms): 5,234 to 5,601 s each on 4 vCPUs (Intel Xeon).", "r²SCAN+rVV10 relaxation in VASP, 6 runs (99 to 104 atoms): 271 to 481 s each on 16 vCPUs (AMD EPYC).", "r²SCAN response to a field in VASP, 4 runs (99 to 104 atoms): 758 to 965 s each on 16 vCPUs (AMD EPYC).", "r²SCAN+rVV10 force constants in VASP, 4 runs (99 to 104 atoms): 463 to 754 s each on 16 vCPUs (AMD EPYC, Intel Xeon).", "r²SCAN+rVV10 elastic constants in VASP, 6 runs (99 to 104 atoms): 700 to 1,622 s each on 16 vCPUs (AMD EPYC).", "HSE06 levels in VASP, 4 runs (99 to 104 atoms): 129 to 225 s each on 16 vCPUs (AMD EPYC).", "r²SCAN optical spectrum in VASP, 4 runs (99 to 104 atoms): 483 to 590 s each on 16 vCPUs (AMD EPYC)."]}